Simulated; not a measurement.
{"formula": "Ti2Ni2CuAl5", "space_group": "P4/mbm", "property": "relaxed structure and formation energy", "method": {"name": "r²SCAN", "program": "dft", "known_error": "On alloys and other crystals with few anions or none in our tests, it missed measured formation enthalpies by 0.05 eV per atom and volumes by 1.5% on average. Its competing phases and elements may have used any of our builds. Put on one zero, their energies agreed within 0.13 meV per atom in nine of ten, but about one magnetic run in fifty ended in another state."}, "notes": ["A learned potential took the relaxation's first steps, and DFT finished it. No distortion of lower symmetry was looked for, except any that an order of spins or orbitals brings, so the crystal may be unstable against one.", "The hull is built from a list of measured and predicted phases of these elements, in the same method. Most of those were relaxed by a learned potential and then loosely by DFT, which in a few left the potential's cell as it was.", "In our tests the cohesive energies of 22 transition metals missed by 0.4 eV per atom on average, and a compound carries its elements' errors in proportion.", "The states at the Fermi level are averaged over about 0.1 eV.", "A label such as Al1 counts that element's sites, in the structure's order.", "The formation energy is relative to ω-Ti (lower in r²SCAN than its usual form), ferromagnetic fcc Ni, fcc Cu and fcc Al.", "Our list of phases has no other structure of this formula, so none was compared."], "values": {"formation_energy_eV_per_atom": -0.453, "energy_above_hull_meV_per_atom": 98, "cohesive_energy_eV_per_atom": 4.51, "band_gap_eV": 0.0, "states_at_fermi_level_per_eV_per_atom": 0.33, "unenhanced_sommerfeld_coefficient_mJ_per_K2_per_mol_of_atoms": 0.78, "density_g_per_cm3": 4.82, "volume_Å3_per_atom": 14.19, "magnetic_order": "none", "dimensions_of_bonding": 3, "is_polar": false, "nearest_neighbours_Å": {"Ni–Al": 2.35, "Ti–Ni": 2.49, "Cu–Al": 2.65}, "neighbours": {"Ti": "3 Ni (1 at 2.49 and 2 at 2.65 Å), 10 Al (6 at 2.92 and 4 at 2.99 Å) and 2 Cu at 3.19 Å", "Ni": "6 Al (2 at 2.35 and 4 at 2.47 Å), 3 Ti (1 at 2.49 and 2 at 2.65 Å) and 1 Ni at 2.84 Å", "Cu": "8 Al at 2.65 Å and 4 Ti at 3.19 Å", "Al1": "4 Ni at 2.35 Å, 4 Al at 2.60 Å and 4 Ti at 2.92 Å", "Al2": "2 Ni at 2.47 Å, 4 Al (1 at 2.60, 2 at 2.66 and 1 at 2.84 Å), 2 Cu at 2.65 Å and 4 Ti (2 at 2.92 and 2 at 2.99 Å)"}, "shortest_distances_of_other_pairs_Å": {"Ni–Cu": 3.49, "Ti–Ti": 3.75, "Cu–Cu": 3.75}, "lowest_mixture_of_other_formulas": [{"formula": "Ti6Ni7Al16", "space_group": "Fm-3m", "share_of_atoms": 0.806, "formation_energy_eV_per_atom": -0.604, "structure_is_from": "the Materials Project"}, {"formula": "Cu2TiAl", "space_group": "Fm-3m", "share_of_atoms": 0.133, "formation_energy_eV_per_atom": -0.337, "structure_is_from": "the Materials Project"}, {"formula": "Cu9Al4", "space_group": "P-43m", "share_of_atoms": 0.048, "formation_energy_eV_per_atom": -0.23, "structure_is_from": "the Materials Project"}, {"formula": "Ni3Al4", "space_group": "Ia-3d", "share_of_atoms": 0.013, "formation_energy_eV_per_atom": -0.654, "structure_is_from": "the Materials Project"}], "energy_above_that_mixture_meV_per_atom": 98}, "structure": {"cell": {"a": 8.696, "c": 3.752}, "sites": [["Ti", "4g", 0.1819, 0.6819, 0], ["Ni", "4g", 0.3845, 0.8845, 0], ["Cu", "2a", 0, 0, 0], ["Al", "2c", 0, 0.5, 0.5], ["Al", "8j", 0.0617, 0.207, 0.5]], "relaxed_in": "r²SCAN", "before_relaxation": {"source": "a calculated one from the Alexandria database", "space_group": "P4/mbm", "cell": {"a": 8.763, "c": 3.777}, "sites": [["Ti", "4g", 0.1818, 0.6818, 0], ["Ni", "4g", 0.3843, 0.8843, 0], ["Cu", "2a", 0, 0, 0], ["Al", "2c", 0, 0.5, 0.5], ["Al", "8j", 0.0615, 0.2066, 0.5]]}}, "notes_on_the_results": {"notes": ["No lower state came from starting with parallel or opposed spins."]}, "run_times": {"relaxation_and_ground_state": ["The learned potential PET-OMat, first guess at the structure, which DFT may not use (20 atoms): 10 s on 4 vCPUs (AMD EPYC).", "r²SCAN single point, 6 runs (20 atoms): from 25 s (108 k-points, light settings) to 61 s (288 k-points) on 4 vCPUs (Intel Xeon), summing to 4.6 min.", "r²SCAN single point, 5 runs (spin-polarised, light settings): from 11 s to 57 s (both of those: 40 atoms, 54 k-points) on 16 vCPUs, summing to 2.2 min.", "r²SCAN relaxation (20 atoms, 126 k-points, 5 steps): 17 s on 16 vCPUs (Intel Xeon).", "r²SCAN single point with band energies (20 atoms, 192 k-points, bands at 103 k-points): 33 s on 16 vCPUs (Intel Xeon).", "Together these used 68 vCPU-minutes."]}}